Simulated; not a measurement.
{"property": "capture of carriers at a defect's level", "host": "α-Al₂O₃", "formula": "Al2O3", "space_group": "R-3c", "defect": "Si on a site of Al next to a vacancy of O", "symbol": "Si_Al–v_O", "level": "(-2/-3)", "series": ["Capture at the levels of Si_Al–v_O in α-Al₂O₃", "Capture at the (-2/-3) level of Si_Al in α-Al₂O₃, alone and with a neighbouring defect", "Capture at the (-2/-3) level of v_O in α-Al₂O₃, alone and with a neighbouring defect"], "method": "Every value is calculated by DFT, and not measured, in our plane-wave PAW DFT code. Each is under its method's name: the screened hybrid HSE06; DD-r²SCAN, which is r²SCAN with a share of 1/ε∞ = 0.322 of unscreened exact exchange; the middle-range hybrid HISS; or plain r²SCAN, whose gap is too narrow. The cell has 190 sites, on r²SCAN's lattice, with one mean-value k-point and smooth cutoffs centred on 510 eV (HSE06 and HISS) and 540 eV (DD-r²SCAN and r²SCAN). Each charge's start came from a search of many sites, shapes and spins in r²SCAN and HSE06, on an earlier build. HSE06 relaxed those starts. To find two states that a downhill path joins, one charge's structure is then given the other charge and relaxed. Each method relaxed both states at those spins, and followed each along the line through the minima, with closed shells kept unpolarised. Lower electronic states were searched for at both minima's structures, and not at the other points. The points take a looser SCF tolerance than the default, which moved a test's energy by under 0.2 meV. Where the carrier leaves its orbital on the defect, the difference of the two curves is extended as a straight line. Levels have Kumagai and Oba's correction (Phys. Rev. B 89, 195205), and count from that method's own band edges. The ions beyond the cell are added, as a second vibration that a point charge displaces, to the relaxation energies, Huang–Rhys factors, light, barriers and cross-sections. Cross-sections follow Alkauskas, Yan and Van de Walle (Phys. Rev. B 90, 075202), on each method's anharmonic curves. All take HSE06's electron–phonon coupling with the bands within 26 meV of the edge, uncorrected for the cell's charge, and a point charge's Sommerfeld factor at HSE06's harmonic mean mass. That analysis is by our own code. There is no spin–orbit coupling, dispersion term, vibrational entropy or narrowing of the gap by vibrations.", "lab_check": {"result": "This kind missed most of the marks that were set before it was compared with measurements. Only its levels passed. The figures are HSE06's, mostly for Si, Ge and GaN, and no gate oxide or silicon nitride was checked.", "levels": "Passed in HSE06 and DD-r²SCAN, and missed in the other two. 55 of 57 were found, and missed by 0.13 eV on average (10% of the gap), and by up to 0.67. DD-r²SCAN's missed by 0.13, HISS's by 0.18 and r²SCAN's by 0.28. Differences within a host missed by 0.14 eV, which is 90% of their mean size, though those over 0.2 eV had the right sign in 93% of pairs. The only three in oxides (Ga₂O₃ and ZnO) were all about 0.4 eV too shallow (34 to 71% of their depth). HSE06's gaps of GaN and AlN are 8% too narrow, and the other hybrids' 5 to 16% too wide. Oxides' gaps may be further off.", "relaxation_energies": "Missed. 20 were too large by 0.17 eV on average (53% of the measured mean), as an offset and not a factor, and the other hybrids' were larger still. In GaN about 0.07 eV of that comes from how the measured ones are defined. Changes within a host were good to 28%, and those over 0.1 eV had the right sign in 96% of pairs. Ten phonon energies were 37% too low, largely as they leave out the ions beyond the cell.", "light": "Missed. All 16 energies were too low, by 0.45 eV on average (17%; DD-r²SCAN's missed by 12% and HISS's by 11%) and by up to 1.3 in ZnO, though changes over 0.2 eV within a host all had the right sign. Ten widths in GaN were within 11% on average, but their order was unreliable.", "cross_sections": "Missed badly. 30 of 44 got a value. The 16 that release under three times their relaxation energy were off by a median factor of 10, and by up to 10⁵. The other 14 were off by a median factor of about 6,000, and by up to 10¹⁰ or more, nearly all too low, as were all 7 at attractive centres.", "barriers": "Missed. The cross-sections' own had a value for only 11, which missed by 0.02 eV on average, or as much as their size. Of the 16 classical barriers on the curves, 8 were under 0.1 eV, and the rest were 0.12 to 2.3 eV. So a high barrier or a small cross-section here doesn't show that the real capture is slow."}, "known_error": "A random sample, of 69 levels of 25 defects, was repeated in HSE06 in a cell about twice as large, at one k-point. In gaps over 2 eV the levels moved by 0.3% of the gap on average, the relaxation energies by 1.5% of their mean and the barriers by 5% of theirs. In narrower gaps those were 1.3%, 7% and 27%, the last mostly in a few cases. Cross-sections typically moved under twofold, but at worst by over 10⁵ (in Ge). By the later, fuller set of those repeats, about one in nine distances between the minima, and one in seven Huang–Rhys factors, moved by 10% or more. Searching 26 crossings in all coordinates changed their barriers by about 20% of their mean, and lowered 5 by over 0.1 eV. In a small cell, VASP's HSE06 repeated 172 sums of the two relaxation energies to 0.3% of their mean in the wider gaps, and to 0.5% in the narrower. In one more it ended in another electronic state, and was 55% higher. A barrier that rests on an extended curve is rough. Searching 61 defects again, with three times the random moves, found a lower state at 7 of their 183 stable charges (4%).", "definitions": "Q is the mass-weighted distance along the straight line from the higher charge's minimum (x = 0) to the lower's (x = 1). A charge's relaxation energy is its energy at the other's structure above its own minimum. Its phonon energy is from the cell's curvature along Q about that minimum, and its Huang–Rhys factor counts the phonons in its relaxation. A barrier on the curves is the least classical energy at which the two states meet, with the carrier at its band's edge. Tunnelling or a crossing off the line can make a real activation energy far lower, and a repulsive centre's field adds to it. Marcus's is (released − λ)²/4λ, for the mean relaxation energy λ, where the two are within twofold. A capture is inverted if it releases more than the final charge's relaxation energy. Light's energies are vertical ones, between the level and that band's edge. They're given where they lie in the gap and both charges keep the carrier on the defect, and don't show that it glows. A width is at half height, for a Gaussian. It takes one vibration along the line for all those in the cell, and so is narrower than they would give wherever soft and stiff ones both take part. A cross-section is for direct capture by many phonons alone, into one final structure, and is the coefficient over √(3kT/m), with the density-of-states mass. It leaves out capture through excited or hydrogen-like states, other vibrations, Auger capture and light, so a real one can be far larger. The carrier is taken to be in its band, though many oxides trap holes by themselves. A host's atom between the sites, with an empty site beside it, has sometimes just swung aside by about 1 Å, with its bonds whole. A small v is a vacancy.", "notes_with_values_in_HSE06_unless_they_name_another_method": ["Some of these results are doubtful; see the notes after them."], "band_gap_eV": {"HSE06": 8.11, "DD-r²SCAN": 10.15, "HISS": 9.45, "r²SCAN": 7.15}, "level_above_valence_band_eV": {"HSE06": 7.43, "DD-r²SCAN": 8.69, "HISS": 8.23, "r²SCAN": 6.75}, "distance_between_the_minima_u½Å": {"HSE06": 2.69, "DD-r²SCAN": 3.0, "HISS": 2.98, "r²SCAN": 2.8}, "longest_move_of_an_atom_Å": {"HSE06": 0.31, "DD-r²SCAN": 0.34, "HISS": 0.34, "r²SCAN": 0.31}, "part_of_each_relaxation_energy_from_ions_beyond_the_cell_eV": 0.39, "states": [{"charge": -2, "net_spin_μB": 1, "structure_in_HSE06": "One Si lies 0.81 Å from a 4-fold site of O, with 2 O at 1.90 to 2.37 Å and 2 Al at 2.29 to 2.33 Å. A 6-fold site of Al is empty, 1.13 Å from the Si.", "relaxation_energy_eV": {"HSE06": 1.54, "DD-r²SCAN": 1.7, "HISS": 1.71, "r²SCAN": 1.52}, "phonon_energy_meV": {"HSE06": 46, "DD-r²SCAN": 50, "HISS": 50, "r²SCAN": 47}, "Huang_Rhys_factor": {"HSE06": 28.0, "DD-r²SCAN": 30.0, "HISS": 30.0, "r²SCAN": 28.0}}, {"charge": -3, "net_spin_μB": 0, "structure_in_HSE06": "One Si lies 0.80 Å from a 4-fold site of O, with 4 Al at 2.32 to 2.98 Å and 8 O at 2.42 to 2.95 Å. A 6-fold site of Al is empty, 1.10 Å from the Si. Only an atom's twelve nearest neighbours are counted, and others may be as near as the last.", "relaxation_energy_eV": {"HSE06": 1.37, "DD-r²SCAN": 1.44, "HISS": 1.45, "r²SCAN": 1.34}, "phonon_energy_meV": {"HSE06": 36, "DD-r²SCAN": 36, "HISS": 36, "r²SCAN": 37}, "Huang_Rhys_factor": {"HSE06": 30.0, "DD-r²SCAN": 33.0, "HISS": 33.0, "r²SCAN": 29.0}}], "electron_capture": {"reaction": "Si_Al–v_O(-2) + e⁻ → Si_Al–v_O(-3)", "centre": "repulsive", "energy_released_eV": {"HSE06": 0.69, "DD-r²SCAN": 1.46, "HISS": 1.22, "r²SCAN": 0.4}, "barrier_on_the_curves_eV": {"DD-r²SCAN": 0.0, "HISS": 0.02}, "Marcus's_barrier_eV": {"HSE06": 0.1, "DD-r²SCAN": 0.0, "HISS": 0.02, "r²SCAN": 0.19}, "absorbed_light_that_frees_the_carrier_eV": {"HSE06": 2.23, "DD-r²SCAN": 3.17, "HISS": 2.93, "r²SCAN": 1.92}, "direct_multiphonon_cross_section_at_300_K_cm²": {"HSE06": 5.8e-22, "DD-r²SCAN": 2.5e-20, "HISS": 1.7e-20, "r²SCAN": 9.2e-24}, "its_range_among_the_hybrids_in_decades": 1.6, "in_HSE06": {"coupling_eV_per_u½Å": 0.0032, "coupling_taken_at": "Si_Al–v_O(-3)", "Sommerfeld_factor_at_300_K": 0.00023, "coefficient_at_300_K_cm³_per_s": 1.1e-14, "cross_section_cm²": {"150 K": 2.1e-23, "450 K": 3.4e-21}, "its_activation_energy_near_300_K_eV": 0.12}}, "hole_capture": {"reaction": "Si_Al–v_O(-3) + h⁺ → Si_Al–v_O(-2)", "centre": "attractive", "energy_released_eV": {"HSE06": 7.43, "DD-r²SCAN": 8.69, "HISS": 8.23, "r²SCAN": 6.75}, "barrier_rests_on_an_extended_curve_in": "HSE06, DD-r²SCAN, HISS and r²SCAN", "barrier_on_the_curves_eV": {"HSE06": "over 2.5", "DD-r²SCAN": "over 2.5", "HISS": "over 2.5", "r²SCAN": "over 2.5"}, "Marcus's_barrier_eV": {"HSE06": "over 2.5", "DD-r²SCAN": "over 2.5", "HISS": "over 2.5", "r²SCAN": "over 2.5"}, "emitted_light_eV": {"HSE06": 5.89, "DD-r²SCAN": 6.98, "HISS": 6.52, "r²SCAN": 5.23}, "its_width_at_0_K_eV": {"HSE06": 0.64, "DD-r²SCAN": 0.63, "HISS": 0.63, "r²SCAN": 0.62}, "absorbed_light_that_frees_the_carrier_eV": {"DD-r²SCAN": 10.13}, "doubts_on_the_cross_section": "In HSE06 the capture releases over three times its relaxation energy, where one vibration gives far too little, and other routes usually take over. An attractive centre often captures much faster through its hydrogen-like states.", "direct_multiphonon_cross_section_at_300_K_cm²": {"HSE06": "under 1e-24", "DD-r²SCAN": "under 1e-24", "HISS": "under 1e-24", "r²SCAN": "under 1e-24"}, "in_HSE06": {"coupling_eV_per_u½Å": 0.0019, "coupling_taken_at": "Si_Al–v_O(-2)", "Sommerfeld_factor_at_300_K": 46.0}}, "agreement_between_methods": {"the_level_lies": {"in the gap's upper half": "HSE06, DD-r²SCAN, HISS and r²SCAN"}, "the_lower_barrier_on_the_curves_is": {"the electron's": "HSE06, DD-r²SCAN, HISS and r²SCAN"}, "the_electron's_capture_is": {"not inverted": "HSE06, HISS and r²SCAN", "inverted": "DD-r²SCAN"}, "the_hole's_capture_is": {"inverted": "HSE06, DD-r²SCAN, HISS and r²SCAN"}, "range_of_λ_among_the_hybrids_as_percent_of_its_mean": 8}, "atoms_in_HSE06": {"orbital_that_takes_the_carrier": "By Löwdin's projections at x = 0.5 and one k-point, which can make like atoms differ, it has 62% on Si1 (mostly p) and 6% on O3 (mostly p), and 1% on the half of the atoms that is furthest from the defect.", "bonds_and_near_distances_that_change_most_Å_from_-2_to_-3": ["O1–Si1 1.898 → 2.422", "Al4–Si1 2.704 → 2.524", "O1–Al3 2.080 → 1.912", "O7–Al5 2.012 → 2.145", "Al4–O6 2.003 → 2.129", "Al5–Si1 2.860 → 2.977"], "columns": "atom | place at x = 0, in Å from the defect's middle | move to x = 1, in Å | moments at x = 0 and 1, in μB | Bader charges likewise", "nearest_atoms": ["Si1 | -0.16 0.49 -0.22 | -0.09 -0.21 -0.21 | 0.52 0.00 | -0.52 -1.21", "O1 | 0.79 0.85 1.38 | 0.11 0.01 0.23 | 0.02 0.00 | -1.72 -1.69", "O2 | -0.65 -2.17 -0.65 | -0.04 -0.07 0.00 | 0.06 0.00 | -1.70 -1.71", "O3 | 2.02 -0.31 -0.68 | 0.17 -0.05 0.02 | 0.07 0.00 | -1.69 -1.72", "O4 | 0.91 -1.81 1.68 | 0.01 -0.01 0.01 | 0.00 0.00 | -1.71 -1.71", "O5 | -1.48 -0.54 1.83 | -0.01 0.02 0.03 | 0.01 0.00 | -1.71 -1.72", "Al1 | 0.30 2.35 -1.50 | -0.06 -0.06 -0.01 | 0.05 0.00 | 2.46 2.43", "Al2 | -2.24 0.73 0.81 | 0.01 -0.04 -0.05 | 0.06 0.00 | 2.50 2.49", "Al3 | 0.10 -0.56 2.75 | 0.03 0.05 -0.04 | 0.01 0.00 | 2.59 2.59", "Al4 | -2.25 0.92 -1.89 | 0.04 0.11 0.04 | 0.02 0.00 | 2.56 2.50", "Al5 | 2.54 0.87 0.63 | -0.09 -0.04 0.05 | 0.01 0.00 | 2.59 2.59", "O6 | -3.04 -0.42 -0.62 | -0.06 -0.03 0.02 | 0.00 0.00 | -1.75 -1.75", "O7 | 4.11 0.92 -0.63 | 0.04 0.04 0.00 | 0.00 0.00 | -1.72 -1.72"]}, "curves_in_HSE06": {"columns": "x | Q in u½Å | the cell's energy in eV above its own minimum, of Si_Al–v_O(-2) | of Si_Al–v_O(-3). Brackets mark a point that the curve leaves out, as one charge's electrons are changing their state there or before it, and a dash one that wasn't obtained.", "points": ["-0.86 | -2.32 | 2.673 | (4.727)", "-0.69 | -1.86 | 1.461 | (3.422)", "-0.50 | -1.34 | 0.648 | 2.422", "-0.31 | -0.84 | 0.218 | 1.733", "0.00 | 0.00 | 0.000 | 0.973", "0.25 | 0.67 | 0.098 | 0.565", "0.50 | 1.35 | 0.344 | 0.265", "0.75 | 2.02 | 0.696 | 0.070", "1.00 | 2.69 | 1.142 | 0.000", "1.36 | 3.66 | 1.949 | 0.153", "1.71 | 4.60 | 2.924 | 0.605", "2.07 | 5.58 | (4.102) | 1.400", "2.46 | 6.62 | – | 2.600"]}, "host_crystal": {"primitive_cell_Å": ["-4.7596 0.0000 0.0000", "2.3798 -4.1219 0.0000", "-2.3798 1.3740 4.3321"], "supercell_matrix": [[-2, -3, -1], [0, 2, -1], [3, 0, -1]], "nearest_image_Å": 12.7, "means_over_directions_in_r²SCAN": {"optical_permittivity": 3.1, "static_permittivity": 10.1, "mean_longitudinal_optical_phonon_meV": 108}, "masses_of_one_band_and_valley_in_HSE06": {"electron": {"density_of_states": 0.38, "harmonic_mean": 0.38}, "hole": {"density_of_states": 2.1, "harmonic_mean": 0.9}}}, "notes_on_the_results": {"notes_with_values_in_HSE06_unless_they_name_another_method": ["The search for starts, in HSE06 or r²SCAN, met a state well under its own lowest Si_Al–v_O(-3), at this charge or another, in which the host had rearranged further or another defect had formed. That state wasn't taken as a start.", "At its own structure Si_Al–v_O(-3) has a lower electronic state than the one whose values are given: by 0.03 eV in HSE06 (net spin 0 μB), 0.16 eV in DD-r²SCAN (net spin 0 μB), 0.07 eV in HISS (net spin 0 μB) and 0.14 eV in r²SCAN (net spin 0 μB).", "At the other charge's structure Si_Al–v_O(-3) has a lower electronic state than the one whose values are given: by 0.08 eV in HSE06 (net spin 0 μB), 0.19 eV in DD-r²SCAN (net spin 0 μB), 0.09 eV in HISS (net spin 0 μB) and 0.21 eV in r²SCAN (net spin 0 μB)."]}, "run_times": ["HSE06 relaxation and search for lower electronic states in our DFT code, 3 runs (189 atoms): 25 to 99 s each on one H100.", "HSE06 in our DFT code: both charges' relaxations, the points of both curves, and the searches for lower electronic states (189 atoms): 305 s on one H100.", "HSE06 relaxation of the perfect supercell, and band edges in the primitive cell, in our DFT code (190 atoms): 22 s on one H200.", "HSE06 electron–phonon couplings with the band edges in our DFT code (189 atoms): 128 s on one H100.", "DD-r²SCAN in our DFT code: both charges' relaxations, the points of both curves, and the searches for lower electronic states (189 atoms): 365 s on one H100.", "DD-r²SCAN relaxation of the perfect supercell, and band edges in the primitive cell, in our DFT code (190 atoms): 14 s on one H200.", "HISS in our DFT code: both charges' relaxations, the points of both curves, and the searches for lower electronic states (189 atoms): 364 s on one H100.", "HISS relaxation of the perfect supercell, and band edges in the primitive cell, in our DFT code (190 atoms): 28 s on one H200.", "r²SCAN in our DFT code: both charges' relaxations, the points of both curves, and the searches for lower electronic states (189 atoms): 1,182 s on 32 vCPUs (Intel Xeon 6975P-C).", "r²SCAN relaxation of the perfect supercell, and band edges in the primitive cell, in our DFT code (190 atoms): 12 s on 32 vCPUs (AMD EPYC)."]}